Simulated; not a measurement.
{"formula": "BaPdSnSi2", "space_group": "I4mm", "property": "relaxed structure and formation energy", "method": {"name": "r²SCAN", "program": "dft", "known_error": "On alloys and other crystals with few anions or none in our tests, it missed measured formation enthalpies by 0.05 eV per atom and volumes by 1.5% on average. Its competing phases and elements may have used any of our builds. Put on one zero, their energies agreed within 0.13 meV per atom in nine of ten, but about one magnetic run in fifty ended in another state."}, "notes": ["A learned potential took the relaxation's first steps, and DFT finished it. No distortion of lower symmetry was looked for, except any that an order of spins or orbitals brings, so the crystal may be unstable against one.", "The values with spin–orbit coupling rest on a further run, with no atom moved. All the others leave it out.", "The hull is built from a list of measured and predicted phases of these elements, in the same method. Most of those were relaxed by a learned potential and then loosely by DFT, which in a few left the potential's cell as it was.", "In our tests the cohesive energies of 22 transition metals missed by 0.4 eV per atom on average, and a compound carries its elements' errors in proportion.", "The states at the Fermi level are averaged over about 0.1 eV.", "Our list of phases has no other structure of this formula, so none was compared.", "r²SCAN puts grey tin, the reference for Sn, about 0.1 eV per atom too far below white tin, the metal (against the real difference in Mehl et al., arXiv:2010.07168). So a metal's formation energy can be about 0.1 eV too high for each Sn atom, as our fit to measured intermetallics also finds, with a wide scatter. That changes its energy above the hull only where elemental Sn is a competing phase."], "structure": {"cell": {"a": 4.613, "c": 10.588}, "sites": [["Ba", "2a", 0, 0, 0], ["Pd", "2a", 0, 0, 0.3427], ["Sn", "2a", 0, 0, 0.6084], ["Si", "4b", 0, 0.5, 0.2558]], "relaxed_in": "r²SCAN", "before_relaxation": {"source": "a calculated one from the Open Quantum Materials Database", "space_group": "I4mm", "cell": {"a": 4.629, "c": 10.599}, "sites": [["Ba", "2a", 0, 0, 0], ["Pd", "2a", 0, 0, 0.3454], ["Sn", "2a", 0, 0, 0.6091], ["Si", "4b", 0, 0.5, 0.2572]]}}, "values": {"formation_energy_eV_per_atom": -0.5, "energy_above_hull_meV_per_atom": 94, "cohesive_energy_eV_per_atom": 4.25, "band_gap_eV": 0.0, "states_at_fermi_level_per_eV_per_atom": 0.34, "unenhanced_sommerfeld_coefficient_mJ_per_K2_per_mol_of_atoms": 0.8, "density_g_per_cm3": 6.17, "volume_Å3_per_atom": 22.53, "magnetic_order": "none", "formation_energy_with_spin_orbit_eV_per_atom": -0.5, "band_gap_with_spin_orbit_eV": 0.0, "states_at_fermi_level_with_spin_orbit_per_eV_per_atom": 0.34, "dimensions_of_bonding": 3, "is_polar": true, "nearest_neighbours_Å": {"Pd–Si": 2.48, "Sn–Si": 2.78, "Ba–Sn": 3.46}, "neighbours": {"Ba": "4 Sn at 3.46 Å, 8 Si (4 at 3.46 and 4 at 3.56 Å) and 5 Pd (1 at 3.63 and 4 at 3.66 Å) [1 more Sn at 4.15 Å]", "Pd": "4 Si at 2.48 Å, 1 Sn at 2.81 Å and 5 Ba (1 at 3.63 and 4 at 3.66 Å)", "Sn": "4 Si at 2.78 Å, 1 Pd at 2.81 Å and 4 Ba at 3.46 Å [1 more Ba at 4.15 Å]", "Si": "2 Pd at 2.48 Å (136° apart), 2 Sn at 2.78 Å, 4 Si at 3.26 Å and 4 Ba (2 at 3.46 and 2 at 3.56 Å)"}, "lowest_mixture_of_other_formulas": [{"formula": "BaPd2Si2", "space_group": "C2/c", "share_of_atoms": 0.5, "formation_energy_eV_per_atom": -0.771, "structure_is_by_analogy": true}, {"formula": "BaSn2", "space_group": "P-3m1", "share_of_atoms": 0.3, "formation_energy_eV_per_atom": -0.696, "structure_is_from": "the Materials Project"}, {"formula": "Si", "share_of_atoms": 0.2}], "energy_above_that_mixture_meV_per_atom": 94}, "notes_on_the_results": {"notes": ["The formation energy is relative to bcc Ba, fcc Pd (ferromagnetic in r²SCAN, unlike the real metal; the moments lower that metal by about 10 meV per Pd atom), grey Sn and diamond Si.", "No moments survive from a start with parallel spins."]}, "run_times": {"relaxation_and_ground_state": ["The learned potential PET-MAD, first guess at the structure, which DFT may not use (5 atoms): 14 s on 4 vCPUs (AMD EPYC).", "r²SCAN single point, 4 runs (5 atoms): from 6 s (288 k-points, light settings) to 14 s (864 k-points) on 4 vCPUs (AMD EPYC), summing to 35 s.", "r²SCAN relaxation (5 atoms, 400 k-points, 5 steps): 12 s on 4 vCPUs (AMD EPYC).", "r²SCAN single point with band energies (5 atoms, 400 k-points, bands at 199 k-points): 26 s on 4 vCPUs (AMD EPYC).", "r²SCAN single point with density of states (5 atoms, 243 k-points, 1,944-point k-mesh for the density of states): 14 s on 4 vCPUs (AMD EPYC).", "r²SCAN+SOC single point with density of states (5 atoms, 243 k-points, 1,944-point k-mesh for the density of states): 19 s on 16 vCPUs (AMD EPYC).", "Together these used 12 vCPU-minutes."]}}